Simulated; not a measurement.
{"material": "amorphous Ti₀.₈Ca₀.₂O₁.₈ on GaN", "family": "amorphous insulators on GaN and silicon carbide", "design": {"channel": "GaN", "host": "Ti", "guest": "Ca", "share": 0.2, "nitrogen": 0}, "what": "one cell of amorphous Ti₀.₈Ca₀.₂O₁.₈", "formula": "Ca8Ti32O72", "method": "Quenched from the melt with the learned potential PET-MAD, which also gave the vibrations, and relaxed with its cell in r²SCAN (our DFT code). The gap with vibrations is from one snapshot, so its difference from the gap at rest is noisy. A gap is at Γ. It passes over one filled level for every 20 anions, and up to as many empty ones that are spread over fewer than ten atoms. The number of empty levels that are passed over is 1 in r²SCAN, 0 in HSE06, and in dielectric-dependent PBE0 0 at rest and 4 in the snapshot. So those four gaps may not all end on the same level. With no empty level passed over in each, and the same filled ones, the gaps would be 3.29, 4.49, 5.12 and 4.32 eV. Our DFT code is version 0.2.0, and VASP is version 6.6.1, in our patched build r10. PET-MAD gives forces in two ways, as the gradient of its energy and by a quicker direct prediction, which needn't agree with it. This cell was quenched with the gradient, and the glasses in the method's own check against measurements with the direct forces. The optical permittivity is from r²SCAN in VASP.", "check_against_measurements": {"summary": "Barriers for holes were compared with 18 photoemission values from three groups, mostly of simple oxides on GaN. A change of insulator within one group's values was 0.63 eV off, against 1.03 eV for predicting no change, but among the metal oxides alone it was hardly better than predicting no change. Barriers for electrons failed the same check (1.6 eV off, no better than no change), and oxynitrides, the interface's own dipole and the other properties are unchecked.", "properties": {"barrier for holes": {"bar": "missed, with an error in a change of 0.63 eV, where 0.5 was allowed and predicting no change gives 1.03", "least_change_taken_as_resolved": "0.65 eV"}}, "failed": {"barrier for electrons": "an error in a change of 1.63 eV, against a bar of 0.50 and 1.60 for predicting no change"}}, "known_limit": "Against 12 measured cases on GaN and SiC, ten of this method's conduction edges were within about 0.8 eV, as often high as low. MgO's was about 3 eV too low, and that of an oxide of Al and Ti 1.5 eV too high. So a change in the barrier for electrons between insulators was no better than predicting none.", "caveats": ["By our own rule, a cell is partly crystallised if its cations' strongest Bragg peak is over half a perfect crystal's. Glassy ones have 0.15 to 0.4 of it, and some lie between.", "The hybrid's gaps of these glasses can miss those of real films by about 2 eV either way. Silica's is 9.9 eV against a measured 8.9 (Afanas'ev and Stesmans, 2000), and MgO's barriers on GaN are 2.3 eV for holes and 0.1 for electrons, against a measured 1.2 and 2.8 (Supardan and colleagues, 2019)."], "quench_ps": 13.8, "partly_crystallised": false, "density_g_cm3": 3.235, "optical_permittivity_zz": 4.237, "gap_ev": {"r2scan": 3.352, "hse06": 4.486, "dielectric_dependent_pbe0": 5.119, "dielectric_dependent_pbe0_with_vibrations": 4.737}, "cations": {"Ca": {"anions_around": 6.25, "median_bond_angstrom": 2.382}, "Ti": {"anions_around": 5.125, "median_bond_angstrom": 1.906}}, "largest_force_left_ev_angstrom": 0.021, "structure_from_learned_potential": {"lattice_angstrom": [[11.548, 0.0, 0.0], [0.0, 11.548, 0.0], [0.0, 0.0, 11.548]], "sites_fractional": [["Ti", 0.9545, 0.2522, 0.406], ["Ca", 0.0346, 0.7603, 0.0043], ["O", 0.2354, 0.0233, 0.3705], ["Ti", 0.8806, 0.5579, 0.2968], ["O", 0.5025, 0.7617, 0.9046], ["O", 0.7357, 0.5048, 0.8384], ["Ti", 0.5432, 0.3805, 0.6432], ["Ti", 0.6008, 0.5033, 0.1912], ["Ti", 0.3304, 0.331, 0.8492], ["O", 0.2739, 0.1909, 0.8155], ["Ti", 0.2266, 0.1525, 0.4573], ["O", 0.1335, 0.5716, 0.972], ["O", 0.063, 0.9778, 0.649], ["O", 0.819, 0.2869, 0.7517], ["O", 0.0073, 0.8965, 0.853], ["O", 0.1613, 0.2829, 0.5821], ["O", 0.5983, 0.188, 0.6896], ["O", 0.6643, 0.7297, 0.7026], ["O", 0.4636, 0.9715, 0.3492], ["Ti", 0.2328, 0.4162, 0.5965], ["O", 0.089, 0.5168, 0.6397], ["O", 0.2155, 0.7058, 0.781], ["O", 0.0596, 0.864, 0.4035], ["Ti", 0.5487, 0.8493, 0.3872], ["O", 0.4341, 0.7276, 0.4224], ["Ti", 0.8594, 0.6079, 0.8355], ["O", 0.989, 0.402, 0.3827], ["O", 0.6632, 0.863, 0.0233], ["O", 0.0489, 0.1432, 0.7991], ["O", 0.4906, 0.3481, 0.803], ["O", 0.0124, 0.627, 0.4044], ["Ti", 0.775, 0.053, 0.3556], ["Ti", 0.6388, 0.8106, 0.8549], ["Ti", 0.7772, 0.7164, 0.0691], ["O", 0.9581, 0.4601, 0.8529], ["O", 0.779, 0.7353, 0.8909], ["Ti", 0.7618, 0.186, 0.6209], ["Ti", 0.5008, 0.7723, 0.0674], ["O", 0.8479, 0.0527, 0.9469], ["Ca", 0.4848, 0.0883, 0.5179], ["Ca", 0.3904, 0.3959, 0.3661], ["Ti", 0.4973, 0.064, 0.0789], ["O", 0.4004, 0.1333, 0.1752], ["O", 0.9023, 0.25, 0.5533], ["O", 0.2402, 0.4427, 0.7723], ["O", 0.3744, 0.6939, 0.0946], ["Ca", 0.0063, 0.3204, 0.7104], ["O", 0.2235, 0.3844, 0.2395], ["O", 0.0084, 0.514, 0.1942], ["Ti", 0.3166, 0.9831, 0.2374], ["Ca", 0.2906, 0.5187, 0.0924], ["O", 0.199, 0.0297, 0.1487], ["O", 0.5277, 0.7727, 0.2378], ["O", 0.6983, 0.1083, 0.4932], ["Ca", 0.0403, 0.0029, 0.2598], ["Ti", 0.7208, 0.3818, 0.4001], ["O", 0.8699, 0.8499, 0.0828], ["Ti", 0.9767, 0.9196, 0.5258], ["Ti", 0.5717, 0.2102, 0.8446], ["O", 0.8247, 0.6779, 0.2273], ["Ti", 0.1091, 0.8305, 0.746], ["O", 0.7821, 0.5264, 0.4485], ["O", 0.8645, 0.3642, 0.0303], ["O", 0.333, 0.3525, 0.996], ["O", 0.5811, 0.3938, 0.1001], ["O", 0.918, 0.0409, 0.4271], ["O", 0.4458, 0.5403, 0.2423], ["O", 0.0893, 0.1883, 0.3596], ["O", 0.8918, 0.6138, 0.0088], ["O", 0.5837, 0.3917, 0.3391], ["Ti", 0.6851, 0.8671, 0.6193], ["Ti", 0.1354, 0.5791, 0.8139], ["O", 0.2163, 0.6125, 0.2732], ["O", 0.4821, 0.1167, 0.9271], ["O", 0.2248, 0.4749, 0.4538], ["O", 0.5796, 0.5268, 0.6204], ["O", 0.0672, 0.8014, 0.1852], ["Ti", 0.9962, 0.6244, 0.5665], ["O", 0.2778, 0.8232, 0.274], ["Ti", 0.7032, 0.6201, 0.576], ["Ca", 0.2295, 0.2236, 0.1133], ["O", 0.6857, 0.2602, 0.9331], ["Ti", 0.9352, 0.0372, 0.813], ["O", 0.2271, 0.9355, 0.7877], ["Ti", 0.1966, 0.0748, 0.7306], ["O", 0.6329, 0.6395, 0.0907], ["O", 0.8326, 0.0635, 0.6928], ["O", 0.0966, 0.3445, 0.0344], ["O", 0.6693, 0.3327, 0.5478], ["Ti", 0.1293, 0.4767, 0.3147], ["O", 0.8028, 0.2456, 0.3356], ["O", 0.2805, 0.0829, 0.5974], ["Ti", 0.1313, 0.7539, 0.3074], ["O", 0.4316, 0.9232, 0.0989], ["O", 0.6519, 0.9363, 0.7635], ["O", 0.5575, 0.9137, 0.5456], ["O", 0.3568, 0.2143, 0.4173], ["Ti", 0.7997, 0.37, 0.8825], ["O", 0.6703, 0.7344, 0.485], ["O", 0.3983, 0.3781, 0.5844], ["Ca", 0.7354, 0.2663, 0.135], ["O", 0.0075, 0.6826, 0.8077], ["O", 0.8583, 0.6084, 0.6502], ["Ti", 0.0009, 0.4554, 0.0306], ["O", 0.6991, 0.9243, 0.3411], ["O", 0.0564, 0.7638, 0.6009], ["O", 0.8409, 0.862, 0.5694], ["Ti", 0.7827, 0.9835, 0.0726], ["O", 0.8508, 0.0575, 0.2014], ["O", 0.649, 0.0828, 0.1167], ["Ti", 0.3901, 0.6929, 0.2803], ["O", 0.7649, 0.4561, 0.2414]]}, "structure_after_r2scan": {"lattice_angstrom": [[11.379, 0.104, -0.006], [0.104, 11.918, -0.198], [-0.006, -0.198, 11.374]], "sites_fractional": [["Ti", 0.9605, 0.2682, 0.3997], ["Ca", 0.0329, 0.7572, 0.9888], ["O", 0.2314, 0.0228, 0.3695], ["Ti", 0.8725, 0.5709, 0.3118], ["O", 0.4972, 0.7642, 0.9033], ["O", 0.7202, 0.4998, 0.8525], ["Ti", 0.5458, 0.3776, 0.6448], ["Ti", 0.6032, 0.5109, 0.1765], ["Ti", 0.3359, 0.3359, 0.8542], ["O", 0.2681, 0.2067, 0.8116], ["Ti", 0.223, 0.1565, 0.4476], ["O", 0.128, 0.5631, 0.9732], ["O", 0.0668, 0.9848, 0.6469], ["O", 0.7992, 0.2979, 0.7386], ["O", 0.0201, 0.8927, 0.8445], ["O", 0.1581, 0.2909, 0.575], ["O", 0.5976, 0.1812, 0.6761], ["O", 0.6523, 0.7266, 0.7058], ["O", 0.466, 0.9737, 0.3479], ["Ti", 0.2335, 0.4176, 0.5998], ["O", 0.0931, 0.5154, 0.6513], ["O", 0.2082, 0.722, 0.8156], ["O", 0.067, 0.8501, 0.4014], ["Ti", 0.5496, 0.8538, 0.3912], ["O", 0.4343, 0.7416, 0.4297], ["Ti", 0.8487, 0.5943, 0.8417], ["O", 0.0056, 0.4091, 0.3989], ["O", 0.662, 0.8606, 0.0274], ["O", 0.0433, 0.146, 0.7969], ["O", 0.4974, 0.3372, 0.8061], ["O", 0.9794, 0.6225, 0.4429], ["Ti", 0.7794, 0.0341, 0.3539], ["Ti", 0.6396, 0.806, 0.856], ["Ti", 0.7793, 0.7186, 0.077], ["O", 0.94, 0.4439, 0.8625], ["O", 0.78, 0.7284, 0.8939], ["Ti", 0.7624, 0.1874, 0.6112], ["Ti", 0.4975, 0.7683, 0.0655], ["O", 0.8547, 0.039, 0.9402], ["Ca", 0.4897, 0.097, 0.5086], ["Ca", 0.3981, 0.3938, 0.3675], ["Ti", 0.4976, 0.0514, 0.0649], ["O", 0.405, 0.1259, 0.165], ["O", 0.9056, 0.2428, 0.5459], ["O", 0.2581, 0.4533, 0.7763], ["O", 0.3771, 0.6844, 0.0968], ["Ca", 0.9969, 0.3206, 0.7072], ["O", 0.2276, 0.3941, 0.2465], ["O", 0.0016, 0.5206, 0.211], ["Ti", 0.3214, 0.9871, 0.232], ["Ca", 0.2858, 0.5183, 0.0979], ["O", 0.2014, 0.0351, 0.1461], ["O", 0.5305, 0.7722, 0.2407], ["O", 0.7, 0.118, 0.4711], ["Ca", 0.0434, 0.9991, 0.2585], ["Ti", 0.7132, 0.3803, 0.3867], ["O", 0.8723, 0.8471, 0.0811], ["Ti", 0.984, 0.906, 0.5293], ["Ti", 0.5756, 0.1973, 0.836], ["O", 0.8237, 0.6881, 0.2378], ["Ti", 0.138, 0.8484, 0.7475], ["O", 0.7605, 0.5227, 0.452], ["O", 0.8492, 0.3659, 0.0417], ["O", 0.3313, 0.3518, 0.0045], ["O", 0.5851, 0.4098, 0.0734], ["O", 0.9203, 0.016, 0.4302], ["O", 0.4542, 0.5432, 0.2545], ["O", 0.0856, 0.1879, 0.3439], ["O", 0.8907, 0.6111, 0.0158], ["O", 0.5848, 0.3617, 0.3046], ["Ti", 0.687, 0.8569, 0.6214], ["Ti", 0.1464, 0.5824, 0.8191], ["O", 0.2147, 0.6196, 0.2789], ["O", 0.4817, 0.1079, 0.9144], ["O", 0.2347, 0.4854, 0.4619], ["O", 0.5717, 0.522, 0.6249], ["O", 0.0814, 0.8127, 0.166], ["Ti", 0.992, 0.6326, 0.6017], ["O", 0.29, 0.8287, 0.2672], ["Ti", 0.6911, 0.6154, 0.5774], ["Ca", 0.2262, 0.2281, 0.1234], ["O", 0.6901, 0.2422, 0.9301], ["Ti", 0.9402, 0.0338, 0.8013], ["O", 0.2488, 0.9571, 0.7796], ["Ti", 0.1994, 0.0885, 0.7249], ["O", 0.6321, 0.6448, 0.0863], ["O", 0.8309, 0.072, 0.6891], ["O", 0.0879, 0.3478, 0.0513], ["O", 0.6591, 0.3305, 0.5345], ["Ti", 0.1325, 0.4855, 0.3259], ["O", 0.8162, 0.2675, 0.3216], ["O", 0.282, 0.0979, 0.591], ["Ti", 0.1472, 0.7654, 0.2897], ["O", 0.4289, 0.9176, 0.0968], ["O", 0.6621, 0.928, 0.7714], ["O", 0.5693, 0.9271, 0.5467], ["O", 0.3503, 0.2154, 0.3989], ["Ti", 0.7876, 0.3682, 0.8865], ["O", 0.6681, 0.7349, 0.4902], ["O", 0.4001, 0.369, 0.5835], ["Ca", 0.712, 0.2645, 0.1348], ["O", 0.9989, 0.6519, 0.8004], ["O", 0.841, 0.5992, 0.6601], ["Ti", 0.9851, 0.4518, 0.0416], ["O", 0.7048, 0.9098, 0.3396], ["O", 0.0704, 0.7688, 0.6147], ["O", 0.8488, 0.8535, 0.5875], ["Ti", 0.7846, 0.9782, 0.0669], ["O", 0.8505, 0.0501, 0.202], ["O", 0.6486, 0.077, 0.108], ["Ti", 0.399, 0.6941, 0.2853], ["O", 0.7567, 0.4744, 0.2421]]}, "run_times": ["r²SCAN and HSE06 on the channel's crystal in our DFT code (4 atoms): 11 s on 16 vCPUs (Intel Xeon).", "melt and quench of the insulator on the channel with PET-MAD, 10 runs (289 atoms): 631 to 1,719 s each on 16 vCPUs (AMD EPYC, Intel Xeon).", "r²SCAN relaxation of the stack in our DFT code, 10 runs (379 atoms): 411 to 1,084 s each on 16 vCPUs (Intel Xeon).", "melt, quench and vibrations of the glass with PET-MAD, on its energy's gradient, 6 runs (112 atoms): 3,859 to 4,606 s each on 4 vCPUs (AMD EPYC).", "r²SCAN relaxation of the glass in our DFT code, 6 runs (112 atoms): 233 to 570 s each on 16 vCPUs (AMD EPYC, Intel Xeon).", "levels of the glass in our DFT code, once with HSE06 and twice with dielectric-dependent PBE0, 6 runs (112 atoms): 355 to 627 s each on 16 vCPUs (AMD EPYC, Intel Xeon)."]}